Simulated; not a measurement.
{"formula": "Y2Nb4Zn3C3", "space_group": "C2/c", "property": "plasma frequency and Fermi velocity", "method": {"name": "r²SCAN", "program": "The DFT code and BoltzTraP2 26.3.1", "known_error": "In our tests on 28 metals, its plasma frequencies missed the measured ones by 13% in the median and were mostly too high, most of all in the magnets Fe and FeSn, at 1.7 and 2.6 times the measured."}, "notes": ["BoltzTraP2 interpolated the bands from 3128 irreducible k-points. The sums over the Fermi surface are at 300 K, without spin–orbit coupling. The plasma frequency is Drude's, unscreened. All electrons are taken to have one mean free path λ, which isn't calculated. Correlations that make electrons heavier are left out."], "structure": {"cell": {"a": 9.713, "b": 5.618, "c": 14.287, "beta": 103.38}, "sites": [["Y", "8f", 0.0407, 0.0808, 0.8833], ["Nb", "8f", 0.1097, 0.4063, 0.0803], ["Nb", "8f", 0.228, 0.4203, 0.4196], ["Zn", "4e", 0, 0.4247, 0.25], ["Zn", "8f", 0.2462, 0.1605, 0.2518], ["C", "4c", 0.25, 0.25, 0], ["C", "8f", 0.0867, 0.2608, 0.4999]], "relaxed_in": "r²SCAN", "starting_structure": "a calculated one from the Open Quantum Materials Database"}, "values": {"plasma_frequency_eV": 2.26, "rms_fermi_velocity_1e5_m_per_s": 2.69, "resistivity_times_mean_free_path_1e-16_ohm_m2": 27.5, "lowest_plasma_frequency_eV": 1.85, "highest_plasma_frequency_eV": 2.54, "resistivity_times_mean_free_path_along_best_axis_1e-16_ohm_m2": 21.3, "resistivity_times_mean_free_path_along_worst_axis_1e-16_ohm_m2": 39.9}, "ground_state": {"method": "r²SCAN", "program": "dft", "energy_above_hull_meV_per_atom": 29, "magnetic_order": "none"}, "notes_on_the_results": {"notes": ["The plasma frequency is 2.54 eV at 7° from [10−1], 2.33 at 23° from the normal to the bc plane and 1.85 along b, with a root mean square of 2.26. On their own k-mesh, these sums have 0.43 states per eV and atom at the Fermi level.", "The resistivity times λ is 21.3 × 10⁻¹⁶ Ω m² at 12° from c, 26.9 at 12° from the normal to the bc plane and 39.9 along b, with a harmonic mean of 27.5."]}, "run_times": {"this_property": ["r²SCAN single point with band energies, 12 runs (24 atoms, 120 k-points): from 12 s (bands at 61 k-points) to 3.5 min (bands at 558 k-points) on 16 vCPUs, summing to 17 min.", "BoltzTraP2, band interpolation and Boltzmann transport, 5 runs (24 atoms, 9 bands): from 4 s (61 irreducible k-points) to 69 s (3,128 irreducible k-points) on 4 vCPUs (AMD EPYC), summing to 88 s.", "Together these used 4.6 vCPU-hours."]}}